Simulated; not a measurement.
{"formula": "AgAu6Ga", "space_group": "Amm2", "property": "plasma frequency and Fermi velocity", "method": {"name": "r²SCAN", "program": "The DFT code and BoltzTraP2 26.3.1", "known_error": "In our tests on 28 metals, its plasma frequencies missed the measured ones by 13% in the median and were mostly too high, most of all in the magnets Fe and FeSn, at 1.7 and 2.6 times the measured."}, "notes": ["BoltzTraP2 interpolated the bands from 4741 irreducible k-points. The sums over the Fermi surface are at 300 K, without spin–orbit coupling. The plasma frequency is Drude's, unscreened. All electrons are taken to have one mean free path λ, which isn't calculated. Correlations that make electrons heavier are left out."], "values": {"plasma_frequency_eV": 6.54, "rms_fermi_velocity_1e5_m_per_s": 10.1, "resistivity_times_mean_free_path_1e-16_ohm_m2": 12.2, "lowest_plasma_frequency_eV": 5.83, "highest_plasma_frequency_eV": 7.47, "resistivity_times_mean_free_path_along_best_axis_1e-16_ohm_m2": 9.84, "resistivity_times_mean_free_path_along_worst_axis_1e-16_ohm_m2": 14.8}, "structure": {"cell": {"a": 4.745, "b": 5.869, "c": 9.94}, "sites": [["Ag", "2a", 0, 0, 0], ["Au", "2b", 0.5, 0, 0.1689], ["Au", "2b", 0.5, 0, 0.6689], ["Au", "4d", 0, 0.2501, 0.2501], ["Au", "4e", 0.5, 0.2474, 0.4212], ["Ga", "2a", 0, 0, 0.4985]], "relaxed_in": "r²SCAN", "starting_structure": "a calculated one from the Alexandria database"}, "ground_state": {"method": "r²SCAN", "program": "dft", "energy_above_hull_meV_per_atom": 49, "magnetic_order": "none"}, "notes_on_the_results": {"notes": ["The plasma frequency is 7.47 eV along a, 6.21 along c and 5.83 along b, with a root mean square of 6.54. On their own k-mesh, these sums have 0.28 states per eV and atom at the Fermi level.", "The resistivity times λ is 9.84 × 10⁻¹⁶ Ω m² along a, 13.1 along c and 14.8 along b, with a harmonic mean of 12.2."]}, "run_times": {"this_property": ["r²SCAN single point with band energies (8 atoms, 336 k-points, bands at 105 k-points): 25 s on 4 vCPUs (AMD EPYC).", "r²SCAN single point with band energies, 13 runs (8 atoms, 336 k-points): from 18 s (bands at 266 k-points) to 38 s (bands at 638 k-points) on 16 vCPUs (AMD EPYC), summing to 5.8 min.", "BoltzTraP2, band interpolation and Boltzmann transport, 4 runs (8 atoms, 5 bands): from 12 s (105 irreducible k-points) to 29 s (1,744 irreducible k-points) on 4 vCPUs (Intel Xeon), summing to 70 s.", "BoltzTraP2, band interpolation and Boltzmann transport (8 atoms, 5 bands, 4,741 irreducible k-points): 1.7 min on 32 vCPUs (AMD EPYC).", "Together these used 2.6 vCPU-hours."]}}